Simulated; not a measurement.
{"formula": "Ba2Ca4N", "space_group": "I4/mmm", "property": "magnetic ground state among collinear orders", "method": {"name": "r²SCAN", "program": "dft", "known_error": "On metals with no moment on V to Ni or in an f shell in our tests, it told rightly whether a magnet has a net moment or is an antiferromagnet in 4 of 7, gave moments to 7 of 18 that have no magnetic order, and made weak magnets' moments several times too large. Its competing phases and elements may have used any of our builds. Put on one zero, their energies agreed within 0.13 meV per atom in nine of ten, but about one magnetic run in fifty ended in another state."}, "notes": ["The moments are spins alone, and a site's is that within a sphere whose radius is about 0.4 of its atom's shortest bond.", "A label such as Ca2 counts that element's sites, in the structure's order."], "caution": "Some of these results are doubtful; see the notes after them.", "structure": {"cell": {"a": 4.992, "c": 23.464}, "sites": [["Ba", "4e", 0, 0, 0.3136], ["Ca", "4c", 0, 0.5, 0], ["Ca", "4e", 0, 0, 0.1006], ["N", "2a", 0, 0, 0]], "relaxed_in": "r²SCAN", "starting_structure": "a calculated one from the Alexandria database"}, "values": {"magnetic_order": "antiferromagnetic", "kind_of_order_is_decided_in_this_method": true, "net_moment_μB_per_formula_unit": 0.0, "site_moments_μB": {"Ba": [0.1, -0.1], "Ca2": [0.05, -0.05]}}, "ground_state": {"method": "r²SCAN", "program": "dft", "energy_above_hull_meV_per_atom": 62}, "notes_on_the_results": {"notes": ["By their coarse meshes of k-points, the list's energies can be several meV off.", "Spins are parallel out to 4.62 Å, and opposed in all of the Ca2–Ca2 pairs at 4.72 Å and in none of the Ba–Ba pairs at 4.99 Å. Only some starts reach its moments, and DFT often gives such a metal moments that the real one lacks, so this one's may not be real.", "This is the lowest state found from nine collinear starts. The list's distances and energies, per magnetic atom, are from rougher runs with fewer k-points, on the structure relaxed from parallel spins. With the two compared states relaxed and with the full k-points, this state lies 17.6 meV per magnetic atom below the state that is the list's zero. Most of the moment lies outside the spheres of the atoms that count as magnetic, so these energies aren't couplings between those atoms' spins. The atoms that count as magnetic here are all of the Ba and half of the Ca."]}}